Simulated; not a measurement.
{"formula": "Ba6RhAu2", "space_group": "Pnnm", "property": "Mössbauer parameters", "of": {"nucleus": "197Au"}, "method": {"name": "r²SCAN", "program": "dft", "known_error": "Those of linear gold(I) were 11 to 38% too small, and those of square-planar gold(III) up to 1.9 mm/s off, most of all where the measured one is near zero."}, "notes": ["Spin–orbit coupling is left out, which can move the gradients at and beside Au. In our tests it moved some heavy elements' by next to nothing, and Bi's in Bi₂Se₃ by over half.", "The line was fitted to shifts from −1.47 to +2.45 mm/s, so one outside that range may be further off."], "values": {"sites": {"Au": {"isomer_shift_mm_per_s": null, "quadrupole_splitting_mm_per_s": 0.58, "Vzz_1e21_V_per_m2": 5.49, "asymmetry": 0.02, "Vzz_axis": "at 58° to its shortest bond (to Ba)"}}}, "structure": {"cell": {"a": 7.656, "b": 8.072, "c": 13.633}, "sites": [["Ba", "4g", 0.2205, 0.3168, 0], ["Ba", "8h", 0.2304, 0.8419, 0.1586], ["Rh", "2a", 0, 0, 0], ["Au", "4f", 0, 0.5, 0.1772]], "relaxed_in": "r²SCAN", "starting_structure": "a calculated one from the Alexandria database"}, "ground_state": {"method": "r²SCAN", "program": "dft", "energy_above_hull_meV_per_atom": 0, "magnetic_order": "none", "kind_of_order_is_decided_in_this_method": false}, "notes_on_the_results": {"notes": ["The parameters are for atoms at rest. Velocities are for the γ ray of 77.3 keV. The splitting has the sign of eQVzz, for the ground level's tabulated quadrupole moment Q of +547 mb (Stone, IAEA, INDC(NDS)-0833, 2021).", "At Au the isomer shift comes out as +8.65 mm/s.", "By Löwdin's projections in the DFT code, Au's d orbitals hold 9.71 electrons, and dxy + dx²−y² − (dxz + dyz)/2 − dz² is 0.00, with z along the axis of Vzz. These counts move charge from anions to cations, so they compare only between sites with like neighbours, and to about 0.03 electron. A positive imbalance makes Vzz more positive, but uneven p orbitals, which aren't counted, often outweigh it.", "The isomer shift is against a source in Pt, from the density at the nucleus by a straight line that is fitted to the measured shifts of 12 sites. It misses those by nearly a fifth of their range, so the shift isn't given as a value."]}, "run_times": {"this_property": ["r²SCAN single point with electric field gradients (18 atoms, 224 k-points): 3.2 min on 4 vCPUs (Intel Xeon).", "r²SCAN single point with electric field gradients on a coarser k-mesh as a check (18 atoms, 120 k-points): 66 s on 4 vCPUs (Intel Xeon).", "r²SCAN single point (18 atoms, 120 k-points): 76 s on 16 vCPUs (Intel Xeon).", "Together these used 38 vCPU-minutes."]}}